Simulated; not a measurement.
{"formula": "Lu2PoS2", "space_group": "Immm", "property": "refractive index and optical absorption", "method": {"name": "r²SCAN with spin–orbit coupling, by independent particles, with the shift that would give HSE06's gap without the coupling, and without excitons, local fields or phonons", "program": "dft", "known_error": "In our tests it missed 15 measured gaps of compounds of Tl, Pb or Bi by 0.4 eV on average, mostly too low, and eight refractive indices were 4% too high."}, "notes": ["Each transition is smeared by 0.1 eV, which limits how well an onset is placed.", "The remaining notes are on the crystal's structure and ground state.", "Nearly all the compounds of Po from which the hull is built are copies of like elements' compounds, so a missing competing phase is likelier than usual.", "Without spin–orbit coupling, the gap in r²SCAN+rVV10 of a compound of Pb, Bi or Po can be far wider than the real one, as it is in PbTe and Bi₂Te₃.", "With spin–orbit coupling a gap in r²SCAN+rVV10 is usually too narrow, so it needn't be nearer the real one than the gap without."], "values": {"refractive_index_at_long_wavelengths": 2.7, "electronic_permittivity": 7.27, "refractive_index_at_589_nm": 3.28, "refractive_index_at_589_nm_by_polarisation": {"along a": 3.71, "along b": 2.71, "along c": 3.35}, "birefringence_at_long_wavelengths": 0.434, "birefringence_at_589_nm": 1.004, "abbe_number": null, "onset_of_direct_absorption_at_1_per_μm_eV": 2.19, "onset_above_band_gap_eV": 0.52, "onset_of_direct_absorption_at_10_per_μm_eV": 2.33, "direct_absorption_at_589_nm_per_μm": 0, "efficiency_of_an_ideal_solar_cell_0.5_μm_thick_by_direct_absorption_percent": 13.4}, "structure": {"cell": {"a": 4.111, "b": 5.235, "c": 13.282}, "sites": [["Lu", "4i", 0, 0, 0.1706], ["Po", "2b", 0, 0.5, 0.5], ["S", "4j", 0.5, 0, 0.2988]], "relaxed_in": "r²SCAN+rVV10", "starting_structure": "a guess, made by putting other elements into another crystal's structure, with its cell estimated from like compounds, by learned potentials and a fit to DFT's volumes"}, "ground_state": {"method": "r²SCAN+rVV10", "program": "dft", "energy_above_hull_meV_per_atom": 21, "magnetic_order": "none"}, "notes_on_the_results": {"notes": ["Every transition is moved up by 0.38 eV, which without the coupling would make the least direct gap 2.40 eV, as in HSE06. The coupling narrows r²SCAN's least direct gap by 0.21 eV, to 1.80 eV, which the shift makes 2.19 eV. It narrows r²SCAN's band gap by 0.38 eV, and the same change turns the 2.05 eV in HSE06 into 1.67 eV.", "The polarisations' onsets lie close together: their spread, from where one reaches 1 per μm to where all do, is 0.07 eV.", "Up to 9 eV, the mean ε₂, smoothed by 0.1 eV, has peaks of 5.9 at 2.6 eV, 6.0 at 3.4 eV, 7.8 at 4.7 eV and 7.6 at 6.5 eV.", "The mean index rises by 0.2016 from 656 to 486 nm, for an Abbe number of 11.4, which doesn't count, since the crystal absorbs at or near those wavelengths.", "Sunlight (AM1.5G) offers 23.5 mA/cm² above the band gap of 1.67 eV, of which a film 500 nm thick on a mirror, with no reflection at its front, absorbs 10.8 by direct transitions. With only the radiative loss of a perfect absorber with that gap, a film's efficiency would be 13.4%. With so indirect a gap a real film also absorbs with a phonon's help, as silicon does, and could be far more efficient.", "Without the coupling, by the same functional and shift, absorption would reach 1 per μm at 2.40 eV, which is 0.35 eV above its band gap of 2.05 eV; the spread between polarisations would be 0.27 eV; the index at 589 nm would be 3.00; a film's efficiency would be 11.8%."]}, "run_times": {"this_property": ["r²SCAN single point, 2 runs (5 atoms): 4 s (72 k-points) and 27 s (288 k-points) on 4 vCPUs.", "r²SCAN single point with band energies, 3 runs (5 atoms, 72 k-points): from 4 s (bands at 11 k-points) to 16 s (bands at 78 k-points) on 4 vCPUs, summing to 29 s.", "HSE06 single point with band energies (5 atoms, 72 k-points, bands at 3 k-points): 11 s on 16 vCPUs (AMD EPYC).", "r²SCAN+SOC single point with band energies (5 atoms, 72 k-points, with a search for the band edges over many further k-points): 48 s on 16 vCPUs (AMD EPYC).", "r²SCAN+SOC single point with independent-particle optics (5 atoms, 144 k-points, 9,216-point k-mesh for the optics, 72 empty bands): 23 min on 32 vCPUs (Intel Xeon).", "r²SCAN single point with independent-particle optics (5 atoms, 144 k-points, 9,216-point k-mesh for the optics, 36 empty bands): 3.4 min on 16 vCPUs (Intel Xeon).", "r²SCAN single point with independent-particle optics (5 atoms, 144 k-points, 36 empty bands, k·p interpolation between the k-points): 2.7 min on 4 vCPUs (Intel Xeon).", "Together these used 14 vCPU-hours."]}}